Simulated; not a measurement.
{"formula": "Y2Fe2Ir3B4", "space_group": "Fmmm", "property": "orbital make-up of the electronic states", "method": {"name": "r²SCAN, with Löwdin's projections of the states", "program": "our DFT code", "known_error": "In our tests on 61 crystals, our DFT code and VASP agreed within 0.05 eV on a centre and 1 point on a share nine times in ten, but another choice of orbitals often changes a share by 10 to 60% of itself, and typically moves a centre by 0.1 eV, or by 0.3 for an early metal's d and 0.7 for a metal's p."}, "notes": ["Our DFT code projects the states on free atoms' orbitals, made orthogonal by Löwdin's method, and our own script averages over energy, so counts and shares are approximate.", "A shell's centre is the mean energy of the middle 80% of its filled states, over all its element's atoms, and its marks are the means around their 10% and 90% points. Its count includes its share of the bonds, so a formally empty shell has one too.", "Energies are from the Fermi level, and states are counted down to −12 eV, or −17 for Y 4d and B 2p. A shell may have gaps between its marks, so its centre is a mean and needn't be a level. Weight in a distant band can pull a mark far out, and the centre too.", "Densities of states are of both spins, and are converged to about 5%, except beside narrow peaks and in dips. Those at the Fermi level are averaged over about 0.1 eV, so beside a steep edge they take in its tail.", "The rest of the states lies in shells that aren't named, such as most elements' outer s, or in no orbital, as between the atoms. Most metals' empty p shells aren't projected on, so their neighbours' counts and shares take in part of that weight.", "The d shell of Y is wide enough to take in part of the neighbours' states, so its weight in the filled states and at the Fermi level can be too high.", "These states are calculated without spin–orbit coupling, which would split Ir 5d.", "The remaining notes are on the crystal's structure and ground state.", "r²SCAN puts the magnetic metals Cr, Fe and Co too low in energy beside many of their compounds, so one that has been made can seem unstable, most of all where that element is among its competing phases.", "r²SCAN can give a metal moments that are too large, or that the real one lacks, and can choose the wrong order."], "structure": {"cell": {"a": 5.33, "b": 9.733, "c": 11.403}, "sites": [["Y", "8i", 0, 0, 0.358], ["Fe", "8e", 0.25, 0.25, 0], ["Ir", "4a", 0, 0, 0], ["Ir", "8f", 0.25, 0.25, 0.25], ["B", "16m", 0, 0.162, 0.1275]], "relaxed_in": "r²SCAN", "starting_structure": "a calculated one from the Open Quantum Materials Database"}, "values": {"filled_shells": {"Y 4d": {"electrons_per_atom": 2.0, "centre_eV": -3.09, "lower_mark_eV": -7.8, "upper_mark_eV": -0.4}, "Fe 3d": {"electrons_per_atom": 6.7, "centre_eV": -2.82, "lower_mark_eV": -5.1, "upper_mark_eV": -0.9}, "Ir 5d": {"electrons_per_atom": 7.8, "centre_eV": -4.15, "lower_mark_eV": -7.3, "upper_mark_eV": -1.7}, "B 2p": {"electrons_per_atom": 2.6, "centre_eV": -4.47, "lower_mark_eV": -7.2, "upper_mark_eV": -1.4}}, "states_at_the_fermi_level_per_eV_per_atom": 0.35, "mean_states_per_eV_per_atom_in_ranges_from_the_fermi_level": {"−1.5 to 0 eV": 0.44, "−0.3 to 0 eV": 0.38, "0 to 0.3 eV": 0.4, "0 to 1.5 eV": 0.52}, "shares_at_the_fermi_level_percent": {"Y 4d": 29, "Fe 3d": 22, "Ir 5d": 22, "B 2p": 16, "the rest": 10}, "states_at_the_fermi_level_per_eV_per_atom_of_its_element": {"Y 4d": 0.56, "Fe 3d": 0.42, "Ir 5d": 0.28, "B 2p": 0.16}}, "ground_state": {"method": "r²SCAN", "program": "our DFT code", "energy_above_hull_meV_per_atom": 42, "magnetic_order": "antiferromagnetic"}, "notes_on_the_results": {"notes": ["Within 1.5 eV of the Fermi level the density of states, per eV and atom and averaged over about 0.1 eV, is highest (0.64) at +1.45 eV. Within 1.5 eV of the Fermi level it is lowest (0.31) at −0.45 eV."]}, "run_times": {"this_property": ["Our DFT code, r²SCAN single point with density of states (22 atoms, 256 k-points, 1,372-point k-mesh for the density of states, spin-polarised): 2.5 min on 16 vCPUs (AMD EPYC)."]}}